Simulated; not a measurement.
{"formula": "Pr4Si3S12", "space_group": "R3c", "property": "orbital make-up of the electronic states", "method": {"name": "r²SCAN, with Löwdin's projections of the states", "program": "our DFT code", "known_error": "In our tests on 61 crystals, our DFT code and VASP agreed within 0.05 eV on a centre and 1 point on a share nine times in ten, but another choice of orbitals often changes a share by 10 to 60% of itself, and typically moves a centre by 0.1 eV, or by 0.3 for an early metal's d and 0.7 for a metal's p."}, "notes": ["Our DFT code projects the states on free atoms' orbitals, made orthogonal by Löwdin's method, and our own script averages over energy, so counts and shares are approximate.", "A shell's centre is the mean energy of the middle 80% of its filled states, over all its element's atoms, and its marks are the means around their 10% and 90% points. Its count includes its share of the bonds, so a formally empty shell has one too.", "Energies are from the valence-band top, and states are counted down to −17 eV. A shell may have gaps between its marks, so its centre is a mean and needn't be a level. Weight in a distant band can pull a mark far out, and the centre too.", "The shares of the highest filled and the lowest empty state are means over any states that are degenerate with them. Those within 0.3 eV can differ, since a flatter band nearby can outweigh that state.", "The rest of the states lies in shells that aren't named, such as most elements' outer s, or in no orbital, as between the atoms. Most metals' empty p shells aren't projected on, so their neighbours' counts and shares take in part of that weight.", "The d shell of Pr is wide enough to take in part of the neighbours' states, so its weight in the filled states can be too high.", "The remaining notes are on the crystal's structure and ground state.", "A real form can lie above another if it is made at high pressure or temperature. DFT can also misrank two forms, as r²SCAN puts rutile above anatase, and hcp Co above bcc.", "Pr is calculated as trivalent, with its 4f electrons held in the core, so their moment and levels are left out. Its PAW file is pslibrary's, regenerated with an added f projector that was set by agreement with VASP.", "The gap in r²SCAN is usually too narrow, but the 4f levels that are left out, above all Pr's and Tb's, can really lie inside a wide gap, and make the real one narrower still."], "values": {"filled_shells": {"Pr 5d": {"electrons_per_atom": 1.7, "centre_eV": null, "lower_mark_eV": null, "upper_mark_eV": -0.9}, "Si 3p": {"electrons_per_atom": 2.2, "centre_eV": null, "lower_mark_eV": null, "upper_mark_eV": -2.8}, "S 3p": {"electrons_per_atom": 4.7, "centre_eV": -2.2, "lower_mark_eV": -4.8, "upper_mark_eV": -0.5}}, "shares_within_0.3_eV_of_the_valence_band_top_percent": {"S 3p": 93, "Pr 5d": 3, "Si 3p": 1, "the rest": 3}, "shares_within_0.3_eV_of_the_conduction_band_bottom_percent": {"Pr 5d": 69, "S 3p": 10, "Si 3p": 7, "the rest": 15}, "shares_of_the_highest_filled_state_percent": {"S 3p": 95, "Pr 5d": 2, "Si 3p": 1, "the rest": 3}, "shares_of_the_lowest_empty_state_percent": {"Pr 5d": 69, "Si 3p": 9, "S 3p": 7, "the rest": 14}}, "structure": {"cell": {"a": 19.301, "c": 8.021}, "sites": [["Pr", "6a", 0, 0, 0], ["Pr", "18b", 0.0034, 0.232, 0.2079], ["Si", "18b", 0.1476, 0.4673, 0.3237], ["S", "18b", 0.0002, 0.2674, 0.8486], ["S", "18b", 0.0832, 0.2015, 0.5077], ["S", "18b", 0.1257, 0.0602, 0.7498], ["S", "18b", 0.1537, 0.3813, 0.1702]], "relaxed_in": "r²SCAN", "starting_structure": "a calculated one from the Materials Project"}, "ground_state": {"method": "r²SCAN", "program": "our DFT code", "energy_above_hull_meV_per_atom": 14, "magnetic_order_without_4f_moments": "none"}, "notes_on_the_results": {"notes": ["Part of Pr 5d lies far down, among the s bands, which pull its lower mark down to −10.8 eV, and can pull its centre too, which comes out at −3.13 eV, so neither is given as a value.", "Part of Si 3p lies far down, among the s bands, which pull its lower mark down to −12.3 eV, and can pull its centre too, which comes out at −6.72 eV, so neither is given as a value.", "The remaining notes are on the crystal's structure and ground state.", "The crystal lies 14 meV per atom above another structure of this formula, one built by analogy with a form of Gd₄Si₃S₁₂, in space group P2_1/c."]}, "run_times": {"this_property": ["Our DFT code, r²SCAN single point with density of states (38 atoms, 4×4×4 k-mesh, 8×8×8 k-mesh for the density of states): 3.7 min on 16 vCPUs (AMD EPYC)."]}}